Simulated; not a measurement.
{"formula": "SmBS3", "space_group": "Pna2_1", "property": "orbital make-up of the electronic states", "method": {"name": "r²SCAN, with Löwdin's projections of the states", "program": "our DFT code", "known_error": "In our tests on 61 crystals, our DFT code and VASP agreed within 0.05 eV on a centre and 1 point on a share nine times in ten, but another choice of orbitals often changes a share by 10 to 60% of itself, and typically moves a centre by 0.1 eV, or by 0.3 for an early metal's d and 0.7 for a metal's p."}, "notes": ["Our DFT code projects the states on free atoms' orbitals, made orthogonal by Löwdin's method, and our own script averages over energy, so counts and shares are approximate.", "A shell's centre is the mean energy of the middle 80% of its filled states, over all its element's atoms, and its marks are the means around their 10% and 90% points. Its count includes its share of the bonds, so a formally empty shell has one too.", "Energies are from the valence-band top, and states are counted down to −17 eV. A shell may have gaps between its marks, so its centre is a mean and needn't be a level. Weight in a distant band can pull a mark far out, and the centre too.", "The shares of the highest filled and the lowest empty state are means over any states that are degenerate with them. Those within 0.3 eV can differ, since a flatter band nearby can outweigh that state.", "The rest of the states lies in shells that aren't named, such as most elements' outer s, or in no orbital, as between the atoms. Most metals' empty p shells aren't projected on, so their neighbours' counts and shares take in part of that weight.", "The d shell of Sm is wide enough to take in part of the neighbours' states, so its weight in the filled states can be too high.", "The remaining notes are on the crystal's structure and ground state.", "Sm is calculated as trivalent, with its 4f electrons held in the core, so their moment and levels are left out. Its PAW file is pslibrary's, regenerated with an added f projector that was set by agreement with VASP.", "Sm's empty 4f level may really lie below the conduction band, and narrow the gap.", "The gap in r²SCAN is usually too narrow, unless a real 4f level lies inside it."], "structure": {"cell": {"a": 7.389, "b": 6.078, "c": 8.854}, "sites": [["Sm", "4a", 0.1177, 0.0619, 0], ["B", "4a", 0.1435, 0.5998, 0.1697], ["S", "4a", 0.0043, 0.3867, 0.5082], ["S", "4a", 0.1741, 0.8318, 0.2976], ["S", "4a", 0.2061, 0.8655, 0.6988]], "relaxed_in": "r²SCAN", "starting_structure": "a measured one from the Crystallography Open Database"}, "values": {"filled_shells": {"Sm 5d": {"electrons_per_atom": 1.7, "centre_eV": null, "lower_mark_eV": null, "upper_mark_eV": -0.8}, "B 2p": {"electrons_per_atom": 2.3, "centre_eV": null, "lower_mark_eV": null, "upper_mark_eV": -2.1}, "S 3p": {"electrons_per_atom": 4.5, "centre_eV": -2.35, "lower_mark_eV": -5.2, "upper_mark_eV": -0.5}}, "shares_within_0.3_eV_of_the_valence_band_top_percent": {"S 3p": 91, "Sm 5d": 5, "B 2p": 2, "the rest": 3}, "shares_within_0.3_eV_of_the_conduction_band_bottom_percent": {"Sm 5d": 38, "B 2p": 36, "S 3p": 14, "the rest": 12}, "shares_of_the_highest_filled_state_percent": {"S 3p": 93, "Sm 5d": 4, "B 2p": 1, "the rest": 2}, "shares_of_the_lowest_empty_state_percent": {"Sm 5d": 39, "B 2p": 38, "S 3p": 13, "the rest": 10}}, "ground_state": {"method": "r²SCAN", "program": "our DFT code", "energy_above_hull_meV_per_atom": 0, "magnetic_order_without_4f_moments": "none"}, "notes_on_the_results": {"notes": ["Part of Sm 5d lies far down, among the s bands, which pull its lower mark down to −11.1 eV, and can pull its centre too, which comes out at −3.23 eV, so neither is given as a value.", "Part of B 2p lies far down, among the s bands, which pull its lower mark down to −12.4 eV, and can pull its centre too, which comes out at −6.41 eV, so neither is given as a value."]}, "run_times": {"this_property": ["Our DFT code, r²SCAN single point with density of states (20 atoms, 48 k-points, 504-point k-mesh for the density of states): 47 s on 16 vCPUs (AMD EPYC)."]}}